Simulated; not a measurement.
{"formula": "Re6CoPd", "space_group": "P-6m2", "property": "relaxed structure and formation energy", "method": {"name": "r²SCAN", "program": "dft", "known_error": "On magnetic metals in our tests, it missed measured formation enthalpies by 0.08 eV per atom and volumes by 2% on average. Its competing phases and elements may have used any of our builds. Put on one zero, their energies agreed within 0.13 meV per atom in nine of ten, but about one magnetic run in fifty ended in another state."}, "notes": ["A learned potential took the relaxation's first steps, and DFT finished it. No distortion of lower symmetry was looked for, except any that an order of spins or orbitals brings, so the crystal may be unstable against one.", "The hull is built from a list of measured and predicted phases of these elements, in the same method. Most of those were relaxed by a learned potential and then loosely by DFT, which in a few left the potential's cell as it was.", "In our tests the cohesive energies of 22 transition metals missed by 0.4 eV per atom on average, and a compound carries its elements' errors in proportion.", "The states at the Fermi level are averaged over about 0.1 eV.", "A label such as Re1 counts that element's sites, in the structure's order.", "Our list of phases has no other structure of this formula, so none was compared.", "r²SCAN puts the magnetic metals Cr, Fe and Co too low in energy beside many of their compounds, so one that has been made can seem unstable, most of all where that element is among its competing phases. In our tests, the formation energies of CoSb, Co₂P, Zr₂Co, HfCo₂, FeGe, FeSi and Cr₃Si lay about 0.1 to 0.2 eV per atom above measured ones, but those of Pt's alloys with Cr or Fe (CrPt₃, FePt, FePt₃ and Fe₃Pt) lay about as far below."], "caution": "Some of these results are doubtful; see the notes after them.", "structure": {"cell": {"a": 5.45, "c": 4.367}, "sites": [["Re", "3j", 0.505, 0.495, 0], ["Re", "3k", 0.8316, 0.1684, 0.5], ["Co", "1a", 0, 0, 0], ["Pd", "1d", "1/3", "2/3", 0.5]], "relaxed_in": "r²SCAN", "before_relaxation": {"source": "a calculated one from the Open Quantum Materials Database", "space_group": "P-6m2", "cell": {"a": 5.48, "c": 4.377}, "sites": [["Re", "3j", 0.5058, 0.4942, 0], ["Re", "3k", 0.8313, 0.1687, 0.5], ["Co", "1a", 0, 0, 0], ["Pd", "1d", "1/3", "2/3", 0.5]]}}, "values": {"formation_energy_eV_per_atom": -0.016, "energy_above_hull_meV_per_atom": 18, "cohesive_energy_eV_per_atom": 6.78, "band_gap_eV": 0.0, "states_at_fermi_level_per_eV_per_atom": 0.51, "unenhanced_sommerfeld_coefficient_mJ_per_K2_per_mol_of_atoms": 1.21, "density_g_per_cm3": 18.96, "volume_Å3_per_atom": 14.04, "magnetic_order": "ferromagnetic", "kind_of_order_is_decided_in_this_method": false, "net_moment_μB_per_formula_unit": 0.23, "dimensions_of_bonding": 3, "is_polar": false, "nearest_neighbours_Å": {"Re–Re": 2.64, "Re–Co": 2.7, "Re–Pd": 2.72}, "neighbours": {"Re1": "8 Re (2 at 2.64, 4 at 2.67 and 2 at 2.81 Å), 2 Pd at 2.72 Å and 2 Co at 2.73 Å [anticuboctahedron]", "Re2": "8 Re (4 at 2.67, 2 at 2.70 and 2 at 2.75 Å), 2 Co at 2.70 Å and 2 Pd at 2.72 Å [anticuboctahedron]", "Co": "12 Re (6 at 2.70 and 6 at 2.73 Å) [anticuboctahedron]", "Pd": "12 Re at 2.72 Å [anticuboctahedron]"}, "shortest_distances_of_other_pairs_Å": {"Co–Pd": 3.83}, "lowest_mixture_of_other_formulas": [{"formula": "Re3Co", "space_group": "P6_3/mmc", "share_of_atoms": 0.5, "formation_energy_eV_per_atom": -0.01, "structure_is_from": "the Materials Project"}, {"formula": "Re3Pd", "space_group": "P6_3/mmc", "share_of_atoms": 0.5, "formation_energy_eV_per_atom": -0.059, "structure_is_from": "the Materials Project"}], "energy_above_that_mixture_meV_per_atom": 18}, "notes_on_the_results": {"notes": ["The formation energy is relative to hcp Re, ferromagnetic fcc Co (lower in r²SCAN than its usual form) and fcc Pd (ferromagnetic in r²SCAN, unlike the real metal; the moments lower that metal by about 10 meV per Pd atom).", "The magnetic order is undecided, since the lowest states are too close to rank with confidence. DFT often gives a metal weak moments that the real one lacks, so this one's may not be real.", "Its bands and formation energy have no values with spin–orbit coupling, since the further runs for that didn't find the crystal's magnetic state again. Those runs have no gap, with the coupling or without it."]}, "run_times": {"relaxation_and_ground_state": ["The learned potential PET-OMat, first guess at the structure, which DFT may not use (8 atoms): 9 s on 4 vCPUs (Intel Xeon).", "r²SCAN single point, 7 runs: from 15 s (8 atoms, 150 k-points, spin-polarised) to 71 s (16 atoms, 196 k-points, spin-polarised, light settings) on 4 vCPUs (Intel Xeon), summing to 3.6 min.", "r²SCAN single point (16 atoms, 192 k-points, spin-polarised, light settings): 67 s on 16 vCPUs (Intel Xeon).", "r²SCAN relaxation, 2 runs (8 atoms, 441 k-points, spin-polarised, 5 steps): 18 to 22 s each on 16 vCPUs (Intel Xeon).", "r²SCAN single point (16 atoms, 192 k-points, spin-polarised, light settings): 76 s on 16 vCPUs (Intel Xeon).", "r²SCAN single point with band energies (8 atoms, 891 k-points, bands at 166 k-points, spin-polarised): 55 s on 16 vCPUs (Intel Xeon).", "r²SCAN single point with density of states, 2 runs (8 atoms, 189 k-points, 1,512-point k-mesh for the density of states, spin-polarised): 53 to 54 s each on 4 vCPUs (Intel Xeon).", "r²SCAN+SOC single point with density of states (8 atoms, 189 k-points, 1,512-point k-mesh for the density of states): 46 s on 16 vCPUs (Intel Xeon).", "Together these used 98 vCPU-minutes."]}}